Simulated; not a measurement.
{"formula": "V5WMn6", "space_group": "Cmmm", "property": "plasma frequency and Fermi velocity", "method": {"name": "r²SCAN", "program": "The DFT code and BoltzTraP2 26.3.1", "known_error": "In our tests on 28 metals, its plasma frequencies missed the measured ones by 13% in the median and were mostly too high, most of all in the magnets Fe and FeSn, at 1.7 and 2.6 times the measured."}, "notes": ["BoltzTraP2 interpolated the bands from 1463 irreducible k-points. The sums over the Fermi surface are at 300 K, without spin–orbit coupling. The plasma frequency is Drude's, unscreened. All electrons are taken to have one mean free path λ, which isn't calculated. Correlations that make electrons heavier are left out.", "These are the figures of the magnetic order that is given, and can change much with that order.", "The remaining notes are on the crystal's structure and ground state.", "The magnetic orders were compared without spin–orbit coupling, which is strong on W, and can change which is lowest.", "r²SCAN can give a metal moments that are too large, or that the real one lacks, and can choose the wrong order.", "r²SCAN's large moments on V made several metals' volumes over 5% too large in our tests."], "structure": {"cell": {"a": 4.237, "b": 12.713, "c": 5.987}, "sites": [["V", "2a", 0, 0, 0], ["V", "4i", 0, 0.3335, 0], ["V", "4j", 0, 0.3325, 0.5], ["W", "2d", 0, 0, 0.5], ["Mn", "4l", 0, 0.5, 0.2503], ["Mn", "8n", 0, 0.1668, 0.2489]], "relaxed_in": "r²SCAN", "starting_structure": "a calculated one from the Alexandria database"}, "values": {"plasma_frequency_eV": 4.17, "rms_fermi_velocity_1e5_m_per_s": 3.57, "resistivity_times_mean_free_path_1e-16_ohm_m2": 11.1, "lowest_plasma_frequency_eV": 4.05, "highest_plasma_frequency_eV": 4.27, "resistivity_times_mean_free_path_along_best_axis_1e-16_ohm_m2": 10.7, "resistivity_times_mean_free_path_along_worst_axis_1e-16_ohm_m2": 11.9, "spin_polarisation_of_current_percent": 37}, "ground_state": {"method": "r²SCAN", "program": "dft", "energy_above_hull_meV_per_atom": 56, "magnetic_order": "ferrimagnetic"}, "notes_on_the_results": {"notes": ["The plasma frequency is 4.27 eV along a, 4.18 along c and 4.05 along b, with a root mean square of 4.17.", "The resistivity times λ is 10.7 × 10⁻¹⁶ Ω m² along a, 10.9 along c and 11.9 along b, with a harmonic mean of 11.1.", "The mean plasma frequency is 3.45 eV for the majority spin and 2.34 eV for the minority spin, which add in squares. In these sums the two spins have 0.38 and 0.32 states per eV and atom, with root-mean-square velocities of 4.00 and 2.97 × 10⁵ m/s. With one relaxation time, the current's spin polarisation is 37%, in favour of the majority spin."]}, "run_times": {"this_property": ["r²SCAN single point with band energies, 11 runs (12 atoms, 540 k-points, spin-polarised): from 24 s (bands at 88 k-points) to 41 s (bands at 320 k-points) on 16 vCPUs (AMD EPYC), summing to 6.7 min.", "BoltzTraP2, band interpolation and Boltzmann transport, 4 runs (12 atoms, 19 bands): from 7 s (88 irreducible k-points) to 22 s (1,463 irreducible k-points) on 4 vCPUs (AMD EPYC), summing to 46 s.", "Together these used 1.8 vCPU-hours."]}}